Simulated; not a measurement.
{"material": "amorphous SiO₂/largely crystalline HfO₂ with an oxide layer of 75% B and 25% Li", "family": "dipole layers between amorphous silica and largely crystalline hafnia", "design": {"dopant": "Li", "codopant": "B", "share": 75}, "added_cations_1e14_per_cm2": {"B": 5.44, "Li": 1.81}, "method": "Learned potentials made this structure. NEP89 quenched the two films, and PET-MAD relaxed them, and then, with every mass set to 25 u, melted the middle of the stack at 5000 K, held it at 3200 K for 4.5 ps, cooled it to 1400 K in 9 ps and then to 100 K, and relaxed it. r²SCAN at 500 eV (PAW, Γ point, dipole correction) then relaxed it for up to 12 steps, towards 0.12 eV/Å. Atoms tagged 0 stayed where the potentials put them, and those tagged 2 moved as one body. The undoped stacks' and crystalline oxides' values were calculated beforehand in the DFT code, with the same PAW files. A threshold shift is the vacuum step of a blank, which is the same stack with a layer of HfO₂, less this stack's.", "check_against_measurements": "This method missed its check: for six elements, differences between mean shifts were 0.32 V off, where 0.25 was allowed and predicting no change gives 0.44. That supports a large change's direction, and not its size. The other quantities are unchecked. No measured shift was compared for B. No measured shift was compared for Li.", "limits": "There is no silicon channel, gate metal or fixed charge, and the layer was put at the interface by hand. The potentials have no explicit long-range electrostatics. PET-MAD's energies favour large dipoles more than r²SCAN's do, so it probably exaggerates differences between layers. The slab's free faces can set its gap. The melt's height is fixed by an assumed volume for each oxide, which the added thickness mostly repeats.", "note": "This is one small glass. Its step scatters from glass to glass by 0.6 to 1.2 V, depending on the layer, so only the mean of many is a prediction. A state's shares are as the DFT code divides it among the atoms, and another division would give other shares.", "zero_of_the_shifts": "The blank only adds HfO₂ to HfO₂, which should shift nothing, yet its vacuum step lies 0.26 ± 0.05 V from that of the stack with no layer, for an unknown cause. So the zero of these shifts is unsure by about that much, and those from the blank were mostly more negative than the measured ones.", "threshold_shift_of_all_cells_V": {"mean": -0.619, "standard_error": 0.096, "cells": 128, "mean_from_the_stack_with_no_layer": -0.355}, "r2SCAN": {"vacuum_step_hafnia_less_silica_eV": 0.477, "slab_gap_eV": 3.773, "highest_filled_state_shares": {"O": 0.96, "Si": 0.0, "Hf": 0.04, "B": 0.0, "Li": 0.0}, "lowest_empty_state_shares": {"O": 0.69, "Si": 0.23, "Hf": 0.01, "B": 0.0, "Li": 0.08}, "threshold_shift_V": -2.383, "largest_force_left_eV_per_angstrom": 0.069, "dopants": {"B": {"effective_coordination_number": 3.28, "oxygen_bond_angstrom": 1.405, "share_of_its_oxygens_on_Si": 0.17, "share_of_its_oxygens_on_Hf": 0.78}, "Li": {"effective_coordination_number": 2.58, "oxygen_bond_angstrom": 1.982, "share_of_its_oxygens_on_Si": 1.0, "share_of_its_oxygens_on_Hf": 0.0}}, "Si_O_Si_bridges": 45, "oxygens_on_one_Si": 7, "O_O_bonds": 0}, "structure_from_the_learned_potentials": {"cell_angstrom": [10.5, 10.5, 29.0], "elements": "O O O O O Si O Si O O O O Si O Si O Si O Si O O O O Si O Si Si Si O Si O O O Si O Si Si O Si Si O O Si O O Si O Si O O O O O O O Si Si O O O O Si O O O O O O Si O O Si O Hf O O O O Hf Hf O O Hf O O Hf O O Hf O Hf O O O O O Hf O Hf O O O O O O O Hf O O O Hf Hf Hf O O Hf O Hf Hf O O O Hf Hf Hf O O O O O O Hf Hf Hf O O Hf O O O O O O Hf B O B B Li B O O Li O O B B O O O O O", "tags": "000101110101011001100000000101101110000000101101110011000101111110111101122221211211221121212222121122221221211221121212221111222112111211111212111111111111111111", "positions_angstrom": [[1.98, 3.914, 8.24], [7.871, 2.614, 8.358], [5.545, 5.747, 6.862], [5.263, 7.52, 10.47], [4.013, 0.08, 6.282], [2.359, 2.197, 11.613], [3.237, 5.976, 9.795], [0.607, 4.489, 11.98], [9.98, 6.447, 5.48], [7.786, 2.912, 13.745], [4.756, 4.007, 8.63], [5.254, 1.319, 12.188], [0.583, 4.335, 8.97], [5.495, 9.871, 10.892], [3.652, 7.382, 10.595], [0.914, 9.46, 9.219], [7.845, 2.907, 6.743], [0.94, 2.895, 11.842], [2.273, 10.138, 9.726], [8.814, 4.104, 6.222], [8.344, 1.584, 5.907], [6.611, 7.559, 8.539], [1.002, 4.284, 5.826], [5.262, 9.753, 6.898], [1.362, 9.98, 6.706], [8.335, 0.04, 6.43], [10.143, 5.045, 6.32], [8.542, 10.1, 10.975], [5.351, 8.254, 6.274], [5.632, 5.011, 12.541], [9.798, 9.368, 11.639], [2.798, 0.661, 8.533], [9.677, 4.536, 12.685], [6.049, 10.384, 12.352], [2.997, 2.111, 13.095], [9.176, 7.733, 6.118], [5.084, 4.227, 7.06], [10.095, 8.07, 7.415], [2.203, 3.553, 6.652], [0.196, 9.522, 7.771], [6.27, 3.27, 6.492], [4.989, 9.603, 8.485], [4.58, 2.145, 13.403], [9.394, 0.018, 7.685], [9.062, 0.862, 10.109], [3.971, 4.513, 9.962], [2.123, 1.965, 6.347], [1.9, 6.942, 13.05], [7.652, 9.132, 10.01], [5.178, 4.926, 10.974], [6.756, 10.362, 6.769], [8.835, 9.25, 5.501], [3.154, 7.282, 12.107], [5.784, 9.7, 13.76], [10.26, 2.956, 9.142], [2.582, 0.539, 6.934], [6.294, 7.138, 6.992], [3.065, 8.78, 10.04], [7.734, 7.048, 6.311], [5.178, 6.189, 13.49], [8.25, 3.147, 10.975], [8.243, 3.812, 12.489], [7.234, 5.087, 12.322], [1.652, 5.327, 12.899], [2.302, 0.692, 10.975], [10.331, 5.324, 7.923], [3.246, 3.197, 10.633], [0.678, 5.03, 10.43], [8.839, 2.382, 9.668], [5.153, 3.636, 13.206], [3.7, 4.014, 6.244], [6.037, 8.796, 9.645], [7.326, 0.714, 15.809], [1.798, 7.381, 21.992], [5.295, 0.698, 23.52], [0.047, 1.011, 21.694], [5.294, 3.505, 23.458], [1.783, 2.72, 19.793], [8.798, 2.131, 21.987], [5.545, 6.246, 15.468], [3.658, 2.668, 17.558], [1.795, 0.698, 23.515], [3.778, 3.297, 19.402], [0.56, 7.646, 12.497], [5.299, 8.758, 23.466], [5.298, 7.382, 21.996], [9.54, 7.912, 15.9], [3.417, 6.29, 16.2], [3.548, 10.046, 23.091], [4.473, 8.162, 15.557], [0.049, 10.048, 23.09], [7.367, 2.738, 17.305], [3.547, 1.012, 21.7], [8.798, 5.945, 23.517], [5.293, 5.944, 23.52], [7.051, 8.79, 21.515], [3.123, 4.214, 16.54], [0.047, 6.264, 21.698], [6.613, 2.884, 15.424], [7.112, 7.737, 15.444], [1.796, 5.944, 23.513], [3.547, 6.265, 21.697], [1.794, 3.505, 23.452], [7.047, 6.266, 21.704], [3.043, 5.056, 18.444], [3.541, 3.534, 21.502], [0.045, 4.794, 23.082], [5.294, 9.322, 17.822], [0.047, 8.785, 21.512], [8.409, 4.578, 19.233], [8.637, 0.948, 17.3], [3.543, 4.795, 23.084], [5.296, 2.13, 21.991], [5.666, 6.506, 17.517], [1.257, 3.846, 16.015], [7.048, 10.048, 23.096], [5.7, 4.445, 19.259], [1.796, 2.13, 21.984], [6.922, 9.101, 19.25], [1.8, 8.756, 23.461], [8.796, 3.506, 23.456], [0.042, 3.536, 21.499], [10.439, 3.596, 19.411], [4.128, 7.674, 18.104], [0.561, 9.046, 15.743], [10.135, 2.798, 17.463], [7.045, 3.539, 21.505], [7.047, 1.016, 21.706], [8.799, 8.757, 23.469], [4.981, 4.238, 15.721], [5.042, 1.695, 14.856], [7.045, 4.795, 23.089], [7.076, 2.876, 19.348], [6.139, 9.48, 15.768], [8.174, 7.575, 19.658], [8.802, 0.699, 23.517], [7.05, 6.013, 19.003], [10.301, 0.018, 16.749], [5.451, 7.554, 19.763], [0.775, 5.391, 19.025], [8.259, 6.404, 17.164], [3.556, 8.788, 21.51], [7.513, 0.487, 18.875], [8.798, 7.384, 21.997], [3.074, 7.639, 15.681], [7.817, 8.926, 17.296], [2.008, 5.922, 18.949], [0.033, 8.912, 12.701], [4.77, 0.941, 10.178], [8.25, 7.777, 16.467], [8.964, 2.225, 19.885], [2.169, 7.55, 14.53], [6.548, 6.16, 10.109], [7.305, 4.989, 15.532], [0.292, 9.596, 13.836], [8.406, 5.326, 16.269], [10.499, 3.746, 16.505], [5.282, 2.028, 19.897], [2.439, 7.163, 19.284], [9.564, 4.662, 16.092], [7.629, 0.154, 12.183], [2.382, 8.425, 16.681]]}, "structure_after_r2SCAN": {"cell_angstrom": [10.5, 10.5, 29.0], "elements": "O O O O O Si O Si O O O O Si O Si O Si O Si O O O O Si O Si Si Si O Si O O O Si O Si Si O Si Si O O Si O O Si O Si O O O O O O O Si Si O O O O Si O O O O O O Si O O Si O Hf O O O O Hf Hf O O Hf O O Hf O O Hf O Hf O O O O O Hf O Hf O O O O O O O Hf O O O Hf Hf Hf O O Hf O Hf Hf O O O Hf Hf Hf O O O O O O Hf Hf Hf O O Hf O O O O O O Hf B O B B Li B O O Li O O B B O O O O O", "tags": "000101110101011001100000000101101110000000101101110011000101111110111101122221211211221121212222121122221221211221121212221111222112111211111212111111111111111111", "positions_angstrom": [[1.98, 3.914, 8.24], [7.871, 2.614, 8.358], [5.545, 5.747, 6.862], [5.261, 7.543, 10.461], [4.013, 0.08, 6.282], [2.346, 2.222, 11.594], [3.241, 5.997, 9.741], [0.611, 4.516, 11.968], [9.98, 6.447, 5.48], [7.78, 2.965, 13.685], [4.756, 4.007, 8.63], [5.281, 1.379, 12.138], [0.583, 4.335, 8.97], [5.475, 9.904, 10.868], [3.652, 7.393, 10.56], [0.914, 9.46, 9.219], [7.845, 2.907, 6.743], [0.929, 2.919, 11.828], [2.271, 10.147, 9.726], [8.814, 4.104, 6.222], [8.344, 1.584, 5.907], [6.611, 7.559, 8.539], [1.002, 4.284, 5.826], [5.262, 9.753, 6.898], [1.362, 9.98, 6.706], [8.335, 0.04, 6.43], [10.143, 5.045, 6.32], [8.518, 10.112, 10.951], [5.351, 8.254, 6.274], [5.635, 5.063, 12.493], [9.777, 9.343, 11.543], [2.798, 0.661, 8.533], [9.675, 4.595, 12.646], [6.028, 10.414, 12.33], [3.004, 2.128, 13.061], [9.176, 7.733, 6.118], [5.084, 4.227, 7.06], [10.095, 8.07, 7.415], [2.203, 3.553, 6.652], [0.196, 9.522, 7.771], [6.27, 3.27, 6.492], [4.989, 9.603, 8.485], [4.588, 2.191, 13.356], [9.394, 0.018, 7.685], [9.032, 0.884, 10.102], [3.969, 4.536, 9.945], [2.123, 1.965, 6.347], [1.877, 6.975, 12.994], [7.625, 9.171, 9.965], [5.178, 4.964, 10.931], [6.756, 10.362, 6.769], [8.835, 9.25, 5.501], [3.137, 7.291, 12.054], [5.707, 9.768, 13.729], [10.26, 2.956, 9.142], [2.582, 0.539, 6.934], [6.294, 7.138, 6.992], [3.072, 8.792, 10.005], [7.734, 7.048, 6.311], [5.172, 6.258, 13.4], [8.247, 3.197, 10.944], [8.242, 3.874, 12.451], [7.234, 5.145, 12.247], [1.669, 5.347, 12.875], [2.288, 0.712, 10.964], [10.331, 5.324, 7.923], [3.239, 3.223, 10.615], [0.686, 5.047, 10.414], [8.834, 2.402, 9.668], [5.14, 3.686, 13.138], [3.7, 4.014, 6.244], [6.02, 8.82, 9.638], [7.325, 0.816, 15.774], [1.695, 7.513, 21.832], [5.192, 0.83, 23.36], [-0.056, 1.144, 21.533], [5.191, 3.638, 23.297], [1.676, 2.828, 19.639], [8.695, 2.263, 21.827], [5.512, 6.349, 15.39], [3.548, 2.751, 17.403], [1.692, 0.831, 23.355], [3.664, 3.39, 19.243], [0.533, 7.638, 12.409], [5.196, 8.891, 23.306], [5.195, 7.514, 21.836], [9.487, 7.987, 15.814], [3.356, 6.361, 16.039], [3.445, 10.179, 22.931], [4.428, 8.253, 15.507], [-0.054, 10.181, 22.929], [7.324, 2.877, 17.217], [3.444, 1.145, 21.539], [8.695, 6.078, 23.357], [5.19, 6.077, 23.359], [6.948, 8.922, 21.354], [3.06, 4.297, 16.374], [-0.056, 6.397, 21.537], [6.589, 2.981, 15.363], [7.069, 7.83, 15.335], [1.693, 6.077, 23.353], [3.444, 6.398, 21.537], [1.691, 3.638, 23.292], [6.944, 6.398, 21.544], [2.967, 5.145, 18.272], [3.438, 3.667, 21.342], [-0.058, 4.927, 22.922], [5.225, 9.474, 17.711], [-0.056, 8.918, 21.351], [8.332, 4.7, 19.129], [8.646, 1.113, 17.274], [3.44, 4.927, 22.923], [5.193, 2.263, 21.83], [5.59, 6.629, 17.42], [1.206, 3.902, 15.813], [6.946, 10.18, 22.935], [5.606, 4.561, 19.118], [1.693, 2.262, 21.824], [6.852, 9.216, 19.15], [1.697, 8.889, 23.301], [8.693, 3.639, 23.296], [-0.061, 3.668, 21.339], [10.347, 3.729, 19.266], [4.057, 7.814, 17.978], [0.501, 9.121, 15.671], [10.083, 2.902, 17.299], [6.942, 3.672, 21.344], [6.944, 1.148, 21.546], [8.696, 8.89, 23.309], [4.959, 4.325, 15.64], [5.033, 1.757, 14.812], [6.942, 4.928, 22.928], [6.968, 2.999, 19.233], [6.122, 9.595, 15.748], [8.113, 7.682, 19.555], [8.699, 0.832, 23.356], [6.977, 6.125, 18.915], [10.233, 0.094, 16.648], [5.363, 7.694, 19.635], [0.692, 5.5, 18.807], [8.187, 6.487, 17.062], [3.453, 8.921, 21.35], [7.431, 0.581, 18.753], [8.695, 7.517, 21.837], [3.029, 7.727, 15.582], [7.732, 8.972, 17.209], [1.932, 6.019, 18.766], [-0.001, 8.903, 12.621], [4.785, 1.035, 10.234], [8.188, 7.852, 16.372], [8.888, 2.322, 19.682], [2.137, 7.658, 14.427], [6.616, 6.216, 10.15], [7.274, 5.079, 15.41], [0.228, 9.613, 13.74], [8.368, 5.43, 16.156], [10.457, 3.846, 16.338], [5.176, 2.138, 19.736], [2.367, 7.25, 19.128], [9.545, 4.799, 15.975], [7.618, 0.134, 12.177], [2.323, 8.497, 16.589]]}, "run_times": ["melt and quench of 2 cells with the learned potential PET-MAD, 64 runs (162 atoms): 2,270 to 5,914 s each on 4 vCPUs (AMD EPYC, Intel Xeon).", "r²SCAN relaxation, 128 runs (162 atoms): 100 to 643 s each on 16 vCPUs (AMD EPYC, Intel Xeon).", "HSE06 single point, 4 runs (162 atoms): 391 to 588 s each on 16 vCPUs (AMD EPYC)."]}